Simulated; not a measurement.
{"fragment": "AlH3(N(CH3)3)", "formula": "AlC3H12N", "covered_by": "Cl*, 7 in the cell, or 6.8 a nm²", "face": "IrAl(110)", "about": "Part of a network of reactions for the thermal atomic layer deposition of IrAl on itself. The slab was cut from the crystal at rev-vdW-DF2's lattice (a = 3.006 Å), and is 6.5 Å thick, with its lowest 50% of atoms held and Al and Ir outermost. In rev-vdW-DF2 it had the lowest surface energy, by only 1 to 3%, of 8 endings of 5 low-index faces that aren't polar, each in its smallest cell, at chemical potentials midway between those of the film's equilibria with its two neighbouring solids. In rev-vdW-DF2's tests of this slab with Cl, CO and an adatom, a finer k-mesh than the energies' moved an energy of adsorption by up to 0.04 eV (2.2%), a wider cell (where the site was the same) by 0.02 eV (1.0%), and more held layers by 0.08 eV (4.1%), where the percentages are of those energies' mean size.", "method": "Plane-wave PAW DFT in our DFT code. rev-vdW-DF2 made the structures and vibrations, from starts that learned potentials proposed, and r²SCAN+rVV10, optB88-vdW and RPBE are single points on those structures. optB88-vdW is close kin to rev-vdW-DF2, so their agreement shows little. RPBE has no dispersion, so it binds large fragments too weakly, to the slab and to each other. A star marks what is adsorbed. Energies are electronic, with no zero-point energy unless they say so. PET-MAD ran with D3 dispersion. The slab is Al32Ir32, with its lowest 32 atoms held, in a cell of 1.02 nm² by 25 Å, with a dipole correction. Its k-mesh is 2×2 shifted for structures and 3×3 for energies, which are extrapolated from a Gaussian smearing of 0.2 eV. Each energy had a search for lower electronic states. rev-vdW-DF2's also tested for a magnet, and the other methods have spin only where it found one. In a bond or a structure the slab's atoms are marked (s) and the layer's (l), and z is from the slab's highest atom under the layer alone. Atoms count as bonded within 1.22 times the sum of their covalent radii plus 0.1 Å, and hollows of different stacking aren't told apart. Wavenumbers are with the slab held still, so by the reduced mass the stretch of a bond to one of its atoms is too low, by up to about half where that atom is much the lighter. The layer is held still too, so the stretch of a heavy atom's bond to one of its light atoms can be several times too low. The layer's copies are spectators, and whatever the equation names is added to them. Every structure has that same count, which stay whole on the slab but are arranged anew, and its energy is taken against the layer alone, as its own search arranged it, which needn't be the lowest way. What is added can squeeze the spectators into the rest of a small cell, which can cost more than on a wide face at this coverage. Only a metal atom that is added, bare or in a complex, may bond to spectators, and not if one of its ligands is their like. Any other bond to one counts as another species, and so as another step. Whether such a layer would form, or last at a process's temperature, isn't tested here.", "the_layer_alone_in_rev-vdW-DF2": {"copies_by_their_bonds": {"Cl to 1 Al and 1 Ir": 4, "Cl to 2 Al and 1 Ir": 3}}, "known_errors": ["Against 9 binding energies of H, O and small molecules on Ru, Rh and Ir, derived from measurements, the mean absolute error was 0.33 eV (29% of the mean size) in rev-vdW-DF2, 0.49 (43%) in r²SCAN+rVV10, 0.33 (29%) in optB88-vdW and 0.29 (25%) in RPBE. In rev-vdW-DF2, all of them were too strong. RPBE's error is mostly that of NH₃ and two alkanes, which it binds too weakly or not at all. In rev-vdW-DF2, 7 differences between them of over 0.2 eV (0.61 on average) were 25% off, and 100% had the right sign. So rev-vdW-DF2 missed our pass mark (0.2 eV and 25%, with differences under 50% off and 85% right in sign). Trends between faces are barely tested. No measured case had a halogen, a precursor or a large ligand, or was on Mo or a compound.", "In all 26 whole reactions that were checked against tabulated enthalpies (of metal halides, carbonyls and RuO₄), all four methods put the way from the gaseous precursor to the film too far uphill, by a mean 1.6 to 1.9 eV a molecule (47% to 57% of the mean size). Their spread doesn't show this error, and how it's shared among the steps is unknown.", "That check is of clean faces. Among spectators only two values were checked, water's binding among O on Ru and CO's barrier to burning among O on Rh (with 0.44 of a layer, against the measured 0.5), and the mean absolute error was 0.18 eV (20% of the mean size) in rev-vdW-DF2, 0.33 (37%) in r²SCAN+rVV10, 0.18 (21%) in optB88-vdW and 0.27 (30%) in RPBE. These are too few for a pass.", "A lower arrangement may exist. A fragment that is no step's reactant has seldom had such a start.", "Of 161 random states and tops on covered faces, a search twice as long from another seed found one lower by over 0.1 eV for 29 (18%), by 1.12 eV at most, and only a higher one for 25. It found one for 1 of the 2 that had none.", "In 14 random cases with no spin in the narrower cells, VASP's r²SCAN+rVV10 gave the saddles' heights over their two ends within 0.008 eV of this program's on average (1.0% of their mean size), and 0.04 eV at worst."], "search": "The learned potential PET-MAD relaxed 56 starts, and then 32 changes to the lowest. The starts brought the free molecule down onto the layer or into a hole in it, or took its poses from the clean face, so a lower form may lie behind a barrier. Some were set aside, as it broke up (8 starts); a spectator rose out of contact with the slab (4 starts). Another learned potential relaxed the lowest again. DFT relaxed 4 of the proposed structures.", "reaction": "AlH3(N(CH3)3)(g) → AlH3(N(CH3)3)*", "its_energy_eV": {"covered": {"rev-vdW-DF2": -3.24, "r²SCAN+rVV10": -3.69, "optB88-vdW": -3.22, "RPBE": -1.86, "range": "1.83 eV, 61% of their mean size (0.47 eV without RPBE)", "signs": "agree"}, "clean": {"rev-vdW-DF2": -3.66, "r²SCAN+rVV10": -4.23, "optB88-vdW": -3.49, "RPBE": -2.75}}, "rise_from_the_clean_face_eV": {"rev-vdW-DF2": 0.42, "r²SCAN+rVV10": 0.54, "optB88-vdW": 0.27, "RPBE": 0.89, "range": "0.62 eV, 117% of their mean size (0.27 eV without RPBE)", "signs": "agree"}, "in_rev-vdW-DF2": {"bonded": "Al to 1 Al and 2 Ir; H to 1 Al; H to 1 Ir (×2)", "bonded_on_the_clean_face": "Al to 2 Al and 2 Ir; H to 1 Ir (×2)", "bonds_to_the_slab_Å": {"Al1–Ir(s)": [2.5, 2.52], "Al1–Al(s)": [2.53], "H15–Al(s)": [1.82], "H16–Ir(s)": [1.66], "H17–Ir(s)": [1.65]}, "own_bonds_Å": {"Al1–N6": 2.01, "C2–N6": 1.5, "N6–C7": 1.5, "N6–C11": 1.5, "Al1–H15": 1.65, "Al1–H16": 1.9, "Al1–H17": 1.94}, "bader_charge_e": 0.84, "bader_charges_e": {"Al1": 2.24, "C2": 0.25, "N6": -1.16, "C7": 0.27, "C11": 0.26}, "work_function_eV": {"the_layer_alone": 5.52, "with_it": 4.12}, "wavenumbers_cm-1": "52 95 99 164 168 181 249 262 267 309 315 320 400 408 418 439 554 754 795 805 845 952 965 1037 1089 1093 1137 1214 1219 1231 1395 1398 1425 1435 1435 1440 1454 1459 1470 1634 1871 1926 2939 2940 2944 3020 3023 3030 3052 3056 3059", "to_the_nearest_spectators_Å": ["H9–Cl(l) 2.55", "H14–Cl(l) 2.57", "H16–Cl(l) 2.86"], "structure_Å": "Al1 0.00 0.00 1.55; C2 -0.82 0.73 4.19; H3 -1.78 0.26 3.94; H4 -0.66 0.71 5.28; H5 -0.82 1.77 3.83; N6 0.30 -0.03 3.54; C7 1.58 0.64 3.90; H8 1.58 1.68 3.53; H9 2.42 0.10 3.45; H10 1.69 0.64 4.99; C11 0.30 -1.42 4.07; H12 -0.64 -1.92 3.79; H13 0.39 -1.39 5.16; H14 1.15 -1.97 3.65; H15 -1.37 0.91 1.49; H16 -0.32 -1.85 1.22; H17 1.52 1.17 1.28; Al(s) -1.37 1.02 -0.32; Ir(s) -0.44 -1.51 -0.40; Ir(s) 1.35 0.95 -0.35; Cl(l) 4.11 -0.59 1.67; Cl(l) 2.17 -3.17 1.61; Cl(l) -1.21 -4.52 1.73"}, "doubts": ["Some of these results are doubtful; see the notes after them."], "notes_on_the_results": {"doubts": ["On PET-MAD 12 of 56 starts of AlH3(N(CH3)3)* broke up, so it may split where it reaches the slab, as most of those starts put it in a ready hole in the layer. Its state is only the lowest that stayed whole.", "On PET-MAD 23 of 112 starts of AlH3(N(CH3)3)* on the clean face broke up, so it may split as it lands. Its state is only the lowest that stayed whole."]}, "run_times": ["a search for a fragment's layers with the learned potential PET-MAD (80 atoms): 2,032 s on 16 vCPUs (AMD EPYC).", "anneals by molecular dynamics, and relaxations with a learned potential, and not DFT (71 atoms): 90 s on one shared H100.", "relaxations with a learned potential, and not DFT, 2 runs (71 to 88 atoms): 2 to 3 s each on one shared H100.", "rev-vdW-DF2 relaxation of a slab in our DFT code, 9 runs (71 to 88 atoms): 56 to 604 s each on 16 vCPUs (AMD EPYC, Intel Xeon).", "rev-vdW-DF2 single point on a slab in our DFT code, with a search for lower electronic states, 7 runs (71 to 88 atoms): 19 to 662 s each on 16 vCPUs (AMD EPYC, Intel Xeon).", "a search for a fragment's poses with the learned potential PET-MAD (81 atoms): 1,036 s on 16 vCPUs (Intel Xeon).", "a search for a fragment's poses among spectators with the learned potential PET-MAD (88 atoms): 772 s on 16 vCPUs (AMD EPYC).", "r²SCAN+rVV10 single point on a slab in our DFT code, with a search for lower electronic states, 4 runs (71 to 88 atoms): 95 to 432 s each on 16 vCPUs (AMD EPYC, Intel Xeon).", "optB88-vdW single point on a slab in our DFT code, with a search for lower electronic states, 4 runs (71 to 88 atoms): 34 to 69 s each on 16 vCPUs (AMD EPYC, Intel Xeon).", "RPBE single point on a slab in our DFT code, with a search for lower electronic states, 4 runs (71 to 88 atoms): 27 to 60 s each on 16 vCPUs (AMD EPYC, Intel Xeon).", "rev-vdW-DF2 force constants of an adsorbate by finite differences in our DFT code, 3 runs (88 atoms): 256 to 457 s each on 16 vCPUs (AMD EPYC).", "rev-vdW-DF2 relaxation with a molecule's height held in our DFT code, with the learned potential PET-MAD choosing the steps, 2 runs (88 atoms): 72 to 84 s each on 16 vCPUs (AMD EPYC)."]}